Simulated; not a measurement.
{"formula": "CaPd3Si2", "space_group": "P6/mmm", "property": "optical response and colour of a metal", "method": {"name": "r²SCAN", "program": "dft", "known_error": "In our tests on 21 metals, its reflectance near 633 nm missed the measured one by 4 percentage points in the median, but by 19 to 28 in copper, TiN and AuAl₂, and in an earlier test by 38 in VN."}, "notes": ["The spectrum is that of independent particles, without local fields or spin–orbit coupling. The free electrons' damping isn't calculated, but taken as 0.1 eV. The transitions between bands are smeared by 0.1 eV, and their lifetimes, which would smooth peaks and dips, are left out.", "A reflectance is a flat surface's at normal incidence, and the colour is that of its mirror reflection in daylight. They and ε are means over polarisations. The film is free-standing and has that mean ε, and the sunlight is AM1.5G. The sphere is far smaller than the wavelength, and a value for a range is a mean over photon energy.", "The lowest plasmon is taken as the first energy at which ε₁ rises through zero with an ε₂ under 2, or under 5 if that zero is sharp. The strongest peak of energy loss can lie far higher. Over 8 eV ε₁ often grazes zero, so the plasmon can be many eV wide, and another zero could have counted. Its energy hasn't been tested against measurement."], "caution": "The crystal's structure or ground state is in some doubt; see the notes after the results.", "values": {"unscreened_plasma_energy_of_free_electrons_eV": 5.33, "least_unscreened_plasma_energy_over_polarisations_eV": 4.0, "polarisation_of_plasmon_and_onset": "along c", "lowest_plasmon_eV": 17.29, "interband_onset_eV": null, "reflectance_percent": {"450 nm": 44, "550 nm": 49, "633 nm": 55, "650 nm": 56}, "permittivity_at_633_nm": {"ε1": -6.2, "ε2": 10}, "interband_ε2": {"0.5 eV": 50, "0.75 eV": 33, "1 eV": 28, "1.25 eV": 23, "1.5 eV": 18, "2 eV": 9.8, "3 eV": 6.4, "5 eV": 5.8}, "plasmonic_quality_−ε1/ε2_at_633_nm": 0.61, "colour_CIELAB": {"L*": 76, "a*": 4, "b*": 8, "C*": 9}, "sunlight_absorbed_by_an_opaque_piece_percent": 40, "daylight_through_a_10_nm_film_percent": 42, "width_of_hyperbolic_range_eV": 0.0, "absorption_of_a_small_sphere_in_water_um2_per_um3": {"400 to 700 nm": 24, "700 to 1350 nm": 6.8}, "mean_interband_ε2_from_800_to_2500_nm": 29}, "structure": {"cell": {"a": 5.617, "c": 3.739}, "sites": [["Ca", "1a", 0, 0, 0], ["Pd", "3g", 0.5, 0, 0.5], ["Si", "2c", "1/3", "2/3", 0]], "relaxed_in": "r²SCAN", "starting_structure": "a calculated one from the Alexandria database"}, "ground_state": {"method": "r²SCAN", "program": "dft", "energy_above_hull_meV_per_atom": 63, "magnetic_order": "none"}, "notes_on_the_results": {"notes": ["The free electrons' plasma energy is 5.33 eV (4.0 across c and 7.3 along c). The plasmon is given for light polarised along c, where the crystal conducts best. That polarisation's ε₁ first rises through zero at 4.46 eV, but with an ε₂ of 3.9 that is too damped to count as a plasmon. With such a loss a zero counts only if its width is under a fifth of its energy, and this one's width is 2.29 eV. The lowest zero that is sharp, or has little loss, is the plasmon at 17.29 eV.", "Up to 8 eV, the mean ε₂ of the transitions between bands has a local peak of 50 at 0.5 eV. For light polarised along c, the ε₂ of the transitions between bands is already over 1 at 0.3 eV, the lowest energy that is looked at, so no onset is given. A clear window, in which it stays under 1 just above the plasmon, is looked for only where the plasmon lies under 5 eV.", "At 633 nm, by axis, ε is −1.1 + 9.7i across c and −16 + 11i along c. Depending on the polarisation, it reflects 44% across c and 78% along c, a contrast of 33 points by the unrounded values.", "The absorption of a small sphere of it in water has no strong, clear peak between 0.5 and 5 eV, but rises to 50 μm² per μm³ by 5 eV. The sphere's plasmon needs ε₁ near −3.5 and a small ε₂.", "From 2.43 eV to 4.45 eV, ε₁ is negative for one polarisation and positive for another, and that is the widest of several such stretches. But to count as hyperbolic it has to be larger in size than ε₂ in both, and no such range is 0.05 eV wide. Within that stretch it comes nearest at 3.76 eV, where ε is 3.8 + 6.6i across c and −2.9 + 4.4i along c.", "The remaining notes are on the crystal's structure and ground state.", "The crystal lies 63 meV per atom above another structure of this formula, one built by analogy with a form of NaPd₃Si₂, in space group Imm2."]}, "run_times": {"this_property": ["r²SCAN single point with independent-particle optics (6 atoms, 768 k-points, 89 bands, k·p interpolation between the k-points): 69 s on 4 vCPUs (Intel Xeon)."]}}